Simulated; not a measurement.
{"formula": "FeNi3Pt", "space_group": "P-1", "property": "magnetic moments under pressure", "method": {"name": "r²SCAN, from cells of slightly less and more volume with the shape and atoms relaxed, at 0 K", "program": "dft", "known_error": "In our tests of r²SCAN on three strongly magnetic metals, the net moment's fall with pressure was within 12% of the measured one in two of them, but three times too small in YFe₂, and in 29 crystals whose d ln m/d ln V was 1 or more, another meta-GGA found no magnetic order in half, and typically differed by a factor of two in the rest."}, "notes": ["The values leave out spin–orbit coupling.", "The remaining notes are on the crystal's structure and ground state.", "r²SCAN puts the magnetic metals Cr, Fe and Co too low in energy beside many of their compounds, so one that has been made can seem unstable, most of all where that element is among its competing phases.", "r²SCAN can give a metal moments that are too large, or that the real one lacks, and can choose the wrong order."], "structure": {"cell": {"a": 4.435, "b": 4.442, "c": 6.777, "alpha": 70.75, "beta": 71.01, "gamma": 80.65}, "sites": [["Fe", "2i", 0.1733, 0.2367, 0.4447], ["Ni", "2i", 0.254, 0.757, 0.7444], ["Ni", "2i", 0.3579, 0.2447, 0.0504], ["Ni", "2i", 0.4453, 0.7483, 0.3573], ["Pt", "2i", 0.0478, 0.7346, 0.1591]], "relaxed_in": "r²SCAN", "starting_structure": "a calculated one from the Alexandria database"}, "values": {"log_moment_slope_with_log_volume": 0.57, "hydrostatic_bulk_modulus_GPa": 214}, "ground_state": {"method": "r²SCAN", "program": "dft", "energy_above_hull_meV_per_atom": 66, "magnetic_order": "ferromagnetic"}, "notes_on_the_results": {"notes": ["With 2% less and more volume (steps of 0.02 in ln V), and the shape and atoms relaxed, in the same magnetic order, the pressure changes by +4.48 and −4.06 GPa, which is a bulk modulus of 214 GPa. Each 1% of volume changes a by 0.32%, b by 0.36% and c by 0.34%, and the angles too.", "The integral of the spin density's size, which is 1.30 μB per atom, changes by −1.17% when squeezed and by +1.13% when stretched, so d ln m/d ln V is 0.57. The net moment changes by −0.054 and +0.052 μB per formula unit."]}, "run_times": {"this_property": ["r²SCAN relaxation in a fixed cell, 9 runs (10 atoms, 847 k-points, spin-polarised): from 2.0 min (2 steps) to 5.3 min (4 steps) on 16 vCPUs (Intel Xeon), summing to 33 min."]}}